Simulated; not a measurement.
{"subject": "A step of wet etching: the Zr–O bond of ZrF₃–OSi(OH)₃, attacked in water by HCl, with 3 further water molecules", "context": "The cluster is a free molecule that stands for one site of a silicate of Zr, with no lattice to hold it. A metal starts with at most four neighbours here, fewer than it has in many solids, and so may react far more easily than its film. Its levels include its uptake of water, which is taken to be fast, so they aren't like for like with a nonmetal's. It can take up only the case's own few waters, which it shares with any second metal, so it may still have too few. The etchant is met in hydrochloric acid and the SC-2 clean. Clusters and etchants are crossed systematically, so this needn't be a workable etch, and one step's rate isn't a film's etch rate.", "cluster_smiles": "O[Si](O)(O)[O:2][Zr:1]([F])([F])[F]", "etchant_smiles": "[ClH:3]", "numbered_atoms": "1 is the centre, 2 leaves it, and 3 or an atom like it attacks. Protons on N, O, S and halogens are free to move, so the names are of the starting forms.", "total_charge": 0, "method": {"search": "A learned potential (OrbMol-v2), with a correction for the solvent that we fitted to DFT, searched at random for the complexes, intermediates and saddles, with protons passing directly or by way of the other molecules. It kept only paths on which the named etchant breaks the named bond, though a water may bind the centre too, and which leave the cluster's other bonds whole. So an attack by another of the molecules, on another bond or on a capping group may be faster. It also left out structures with a further bridge to a metal, which can be much lower. Most of that search ran on a quicker network that we taught to copy the potential, which then refined the lowest. A second search tried more of the waters on each metal, and other ways of sharing them and their protons, at the minima and saddles of the likelier paths, and a third did so again at those that then seemed to decide the barrier. DFT converged those that seemed clearly lower, and ωB97M-V chose among them. B3LYP-D4 binds each of a metal's ligands about 10 kJ/mol more weakly than ωB97M-V. That, and its liking for H₃O⁺, were then allowed for in choosing those forms, the paths and the side wells. All structures are closed shells, so no path by way of radicals, or of the solid's own electrons and holes, was searched.", "structures_and_vibrations": "B3LYP-D4 in PySCF, in a C-PCM continuum of water with SMD's radii (but at least 2 Å for metals), then converged the lowest candidates, followed each saddle downhill to both its ends by relaxations in short steps, and gave the vibrations, by differences of its forces. Its basis is def2-SVP on H to F, and def2-TZVP on heavier atoms without the main groups' f functions, with diffuse functions on N, chalcogens and halogens. Every structure, vibration and energy here is from DFT or beyond. ", "energies": "Final energies are single points by PySCF, in the def2-TZVPD basis with density fitting, in SMD's continuum of water at 25 °C, with SMD18's radii for Br and I and at least 2 Å for each metal. Elements past Kr have def2's scalar-relativistic core potentials, and there is no other relativity, no spin–orbit coupling and no counterpoise correction. The second continuum is C-PCM, with 1.2 times the van der Waals radii (1.32 Å for H, and at least 2.4 Å for metals) and no surface tensions. The values in a vacuum are on the same structures. There most ions with two or more negative charges don't bind their last electrons, which only the basis holds in. CCSD(T) is a composite estimate of its basis limit in a vacuum, with ωB97M-V's solvation energy added: Hartree–Fock in quadruple zeta, MP2's correlation extrapolated from triple and quadruple zeta (both by PySCF), and Psi4's DLPNO-CCSD(T) less its local MP2 in triple zeta, with its normal cut-offs, but for a tight one on pairs and looser ones on triples. The bases are jun-cc-pV(n+d)Z for H, B to F and Al to Cl, cc-pwCVnZ for the d block, and aug-cc-pwCVnZ less its highest diffuse shell for the heavier p block, with core potentials from Cu on. The d block's outer cores and the heavier p block's d shells are correlated, and other cores are frozen. On 14 small reactions of ours, the local approximation was 0.014 eV (0.6% of their mean size) from canonical CCSD(T) on average, and at most 0.04 eV (3%), and bound every complex a little too weakly.", "charges_and_bond_orders": "Charges, Wiberg's bond orders (both in intrinsic atomic orbitals) and frontier levels are ωB97M-V's in SMD. Atoms are numbered by their lines in that point's own structure, and angles are in degrees.", "free_energies": "A free energy adds to each method's energy the zero-point and thermal terms of a rigid rotor and harmonic oscillator, with Grimme's free-rotor entropy for soft modes, at 1 mol/L. Each state is the lowest arrangement that was found for it, with no symmetry number or entropy of conformers, so values are for one bond. Changes of conformer and of hydrogen bonds, the moves of protons away from an intermediate's centre or within the reactants' and products' complexes, and a metal's uptake of water are all taken to be fast.", "barriers_and_rates": "The barrier is the largest rise in free energy along the path, from the separate reactants, their complex, or any intermediate that is reached before that rise's top. B3LYP-D4, with estimated thermal terms, judges which minima off the path are so reached. But where such a minimum seemed deep enough to raise the barrier, and its way in lay within about 30 kJ/mol of that top, ωB97M-V at 25 °C settles it for all methods. Every method's barrier is along the path that is lowest by ωB97M-V, which needn't be its own lowest. Rates are Eyring's, with no tunnelling or recrossing. The continuum is that of pure water at 25 °C at every temperature, which is a rough stand-in for a hot or concentrated bath, and its own entropy is counted in the energy. Bringing molecules together costs a gas's entropy here, so a barrier from the separate reactants probably grows too fast with temperature, by roughly 15 kJ/mol in 100 K, and these rates give no reliable activation energy."}, "known_errors": "These calculations missed their check against measurements, in every method. On 31 measured rates of molecules in water, ωB97M-V's barriers are 13 kJ/mol (17%) off on average, which is over a hundredfold in rate. It orders 49 of 53 clearly different pairs of molecules' rates rightly, but its differences are about as far off as the measured ones are large. Against 19 etch rates of Si, Ge and their compounds, each taken as one site's barrier, it's 27 kJ/mol (30%) off, and orders only 16 of 21 clear pairs rightly, so it doesn't predict selectivities. Its 22 activation energies are 30 kJ/mol (51%) too low on average. No molecule tested an oxidation, fluoride's attack on Si, or any bond of Si or Ge but Si–O, and nothing tested HfO₂, ZrO₂, a low-k film or any III–V compound but AlN. For metals, ωB97M-V's barriers are 15 kJ/mol (29%) too low on average for eight exchanges on dissolved Al and Ga. Against nine etch rates of metals' oxides they are 44 (54%) too low, and order only 8 of 14 clear pairs rightly. In our own tests, three new searches in place of the one, with an earlier and less thorough way of following them up, moved 102 barriers by 4 kJ/mol (6%) on average, 13 of them by over 10, and by at most 26. Converging and vibrating the structures again in a triple-zeta basis on every atom moved 21 smaller cases' barriers by 1.2 kJ/mol (1.4%) on average, and by at most 4. The forces leave out the grid's response. Adding it, on a finer grid, moved 34 structures' free energies by 0.3 kJ/mol on average (0.4% of a typical barrier), and by at most 3.", "separate_reactants": {"about": "The zero of every level is the cluster alone at 1 mol/L, and the etchant together with its waters at 1 mol/L, each in the continuum. That leaves out the coming together of Cl⁻ and H₃O⁺ from a dilute bath, whose free energy is +22 kJ/mol by ωB97M-V at 1 mol/L, from three waters round each. Its metal has taken up no more water there, so the other levels include any that it then binds.", "cluster": {"centre": "Zr6", "centre's_charge": 2.07, "centre's_neighbours": [{"atoms": "Zr6–O5", "group": "O(Si), which leaves", "length_ang": 1.943, "bond_order": 0.9, "charge": -0.92, "hydrogen_bonds_accepted": 0}, {"atoms": "Zr6–F7", "group": "F", "length_ang": 1.943, "bond_order": 0.76, "charge": -0.54, "hydrogen_bonds_accepted": 0, "angle_from_the_leaving_atom": 109}, {"atoms": "Zr6–F8", "group": "F", "length_ang": 1.942, "bond_order": 0.76, "charge": -0.54, "hydrogen_bonds_accepted": 0, "angle_from_the_leaving_atom": 109}, {"atoms": "Zr6–F9", "group": "F", "length_ang": 1.942, "bond_order": 0.76, "charge": -0.54, "hydrogen_bonds_accepted": 0, "angle_from_the_leaving_atom": 109}], "highest_filled_eV": -11.41, "lowest_empty_eV": 0.428}, "etchant_with_its_waters": {"molecules": "Cl⁻ + H₃O⁺ + 2 H₂O", "highest_filled_eV": -9.665}}, "mechanism": "binding first: the metal takes a new group, beside its waters or in place of one, and the bond breaks afterwards", "lowest_path_found": [{"point": "the reactants' complex", "molecules": "SiZrH₇O₆F₃ + Cl⁻ + H₃O⁺", "free_energy_at_25_C_kJ_per_mol": {"ωB97M-V": -70.6, "PBE0-D3(BJ)": -56.0, "r²SCAN-D4": -66.2, "LC-ωPBE-D3(BJ)": -63.1, "ωB97M-V in C-PCM": -97.9}, "energy_without_thermal_terms_by_ωB97M-V_kJ_per_mol": -131.9, "centre": "Zr6", "centre's_charge": 1.88, "centre's_neighbours": [{"atoms": "Zr6–O5", "group": "O(Si), which leaves", "length_ang": 1.981, "bond_order": 0.83, "charge": -0.92, "hydrogen_bonds_accepted": 0}, {"atoms": "Zr6–F7", "group": "F", "length_ang": 2.056, "bond_order": 0.52, "charge": -0.57, "hydrogen_bonds_accepted": 1, "angle_from_the_leaving_atom": 97}, {"atoms": "Zr6–F8", "group": "F", "length_ang": 1.97, "bond_order": 0.72, "charge": -0.56, "hydrogen_bonds_accepted": 0, "angle_from_the_leaving_atom": 100}, {"atoms": "Zr6–F9", "group": "F", "length_ang": 1.977, "bond_order": 0.7, "charge": -0.57, "hydrogen_bonds_accepted": 0, "angle_from_the_leaving_atom": 103}, {"atoms": "Zr6–O11", "group": "OH₂", "length_ang": 2.272, "bond_order": 0.34, "charge": -0.71, "hydrogen_bonds_accepted": 0, "angle_from_the_leaving_atom": 87}, {"atoms": "Zr6–O12", "group": "OH₂", "length_ang": 2.292, "bond_order": 0.32, "charge": -0.7, "hydrogen_bonds_accepted": 0, "angle_from_the_leaving_atom": 168}]}, {"point": "saddle 1", "what": "Between the two ends of its descents, Zr6–Cl10 forms.", "unstable_mode_per_cm": "80i", "that_mode_mostly_changes": ["Zr6–Cl10"], "free_energy_at_25_C_kJ_per_mol": {"ωB97M-V": -31.5, "PBE0-D3(BJ)": -11.0, "r²SCAN-D4": -25.2, "LC-ωPBE-D3(BJ)": -20.6, "ωB97M-V in C-PCM": -60.5}, "energy_without_thermal_terms_by_ωB97M-V_kJ_per_mol": -101.7, "centre": "Zr6", "centre's_charge": 1.84, "centre's_neighbours": [{"atoms": "Zr6–O5", "group": "O(Si), which leaves", "length_ang": 2.01, "bond_order": 0.74, "charge": -0.96, "hydrogen_bonds_accepted": 0}, {"atoms": "Zr6–F7", "group": "F", "length_ang": 1.985, "bond_order": 0.68, "charge": -0.58, "hydrogen_bonds_accepted": 0, "angle_from_the_leaving_atom": 154}, {"atoms": "Zr6–F8", "group": "F", "length_ang": 2.045, "bond_order": 0.56, "charge": -0.55, "hydrogen_bonds_accepted": 1, "angle_from_the_leaving_atom": 95}, {"atoms": "Zr6–F9", "group": "F", "length_ang": 1.971, "bond_order": 0.72, "charge": -0.55, "hydrogen_bonds_accepted": 0, "angle_from_the_leaving_atom": 104}, {"atoms": "Zr6–Cl10", "group": "Cl", "length_ang": 3.269, "bond_order": 0.16, "charge": -0.71, "hydrogen_bonds_accepted": 3, "angle_from_the_leaving_atom": 76}, {"atoms": "Zr6–O11", "group": "OH₂", "length_ang": 2.331, "bond_order": 0.29, "charge": -0.71, "hydrogen_bonds_accepted": 0, "angle_from_the_leaving_atom": 84}, {"atoms": "Zr6–O13", "group": "OH₂", "length_ang": 2.298, "bond_order": 0.32, "charge": -0.7, "hydrogen_bonds_accepted": 0, "angle_from_the_leaving_atom": 85}]}, {"point": "intermediate 1", "what": "an intermediate with the bond whole, and a new group other than water on the metal", "molecules": "SiZrH₅O₅ClF₃⁻ + H₃O⁺ + H₂O", "free_energy_at_25_C_kJ_per_mol": {"ωB97M-V": -59.0, "PBE0-D3(BJ)": -44.0, "r²SCAN-D4": -53.8, "LC-ωPBE-D3(BJ)": -51.1, "ωB97M-V in C-PCM": -93.7}, "energy_without_thermal_terms_by_ωB97M-V_kJ_per_mol": -127.8, "centre": "Zr6", "centre's_charge": 1.75, "centre's_neighbours": [{"atoms": "Zr6–O5", "group": "O(Si), which leaves", "length_ang": 2.015, "bond_order": 0.73, "charge": -0.95, "hydrogen_bonds_accepted": 0}, {"atoms": "Zr6–F7", "group": "F", "length_ang": 1.973, "bond_order": 0.72, "charge": -0.56, "hydrogen_bonds_accepted": 0, "angle_from_the_leaving_atom": 99}, {"atoms": "Zr6–F8", "group": "F", "length_ang": 2.078, "bond_order": 0.49, "charge": -0.58, "hydrogen_bonds_accepted": 1, "angle_from_the_leaving_atom": 90}, {"atoms": "Zr6–F9", "group": "F", "length_ang": 1.988, "bond_order": 0.68, "charge": -0.58, "hydrogen_bonds_accepted": 0, "angle_from_the_leaving_atom": 93}, {"atoms": "Zr6–Cl10", "group": "Cl", "length_ang": 2.545, "bond_order": 0.63, "charge": -0.59, "hydrogen_bonds_accepted": 0, "angle_from_the_leaving_atom": 167}, {"atoms": "Zr6–O12", "group": "OH₂", "length_ang": 2.277, "bond_order": 0.34, "charge": -0.72, "hydrogen_bonds_accepted": 0, "angle_from_the_leaving_atom": 85}]}, {"point": "saddle 2", "what": "Between the two ends of its descents, H21 moves from O13 to O5.", "unstable_mode_per_cm": "437i", "that_mode_mostly_changes": ["O5–H21", "O13–H21"], "free_energy_at_25_C_kJ_per_mol": {"ωB97M-V": -66.0, "PBE0-D3(BJ)": -51.2, "r²SCAN-D4": -62.8, "LC-ωPBE-D3(BJ)": -62.5, "ωB97M-V in C-PCM": -94.2}, "energy_without_thermal_terms_by_ωB97M-V_kJ_per_mol": -118.0, "note": "By ωB97M-V, with the thermal terms, it lies under a neighbouring minimum, and so is no barrier from that side.", "centre": "Zr6", "centre's_charge": 1.79, "centre's_neighbours": [{"atoms": "Zr6–O5", "group": "O(Si), which leaves", "length_ang": 2.181, "bond_order": 0.44, "charge": -0.94, "hydrogen_bonds_accepted": 1}, {"atoms": "Zr6–F7", "group": "F", "length_ang": 1.99, "bond_order": 0.67, "charge": -0.55, "hydrogen_bonds_accepted": 1, "angle_from_the_leaving_atom": 85}, {"atoms": "Zr6–F8", "group": "F", "length_ang": 1.967, "bond_order": 0.71, "charge": -0.55, "hydrogen_bonds_accepted": 0, "angle_from_the_leaving_atom": 89}, {"atoms": "Zr6–F9", "group": "F", "length_ang": 1.974, "bond_order": 0.72, "charge": -0.56, "hydrogen_bonds_accepted": 0, "angle_from_the_leaving_atom": 176}, {"atoms": "Zr6–Cl10", "group": "Cl", "length_ang": 2.544, "bond_order": 0.62, "charge": -0.56, "hydrogen_bonds_accepted": 1, "angle_from_the_leaving_atom": 86}, {"atoms": "Zr6–O11", "group": "OH₂", "length_ang": 2.238, "bond_order": 0.38, "charge": -0.71, "hydrogen_bonds_accepted": 0, "angle_from_the_leaving_atom": 89}], "other_changing_bonds": [{"atoms": "O5–H21", "length_ang": 1.253, "bond_order": 0.36}, {"atoms": "O13–H21", "length_ang": 1.168, "bond_order": 0.46}], "other_imaginary_modes_counted_as_real_per_cm": ["5i"]}, {"point": "intermediate 2", "what": "an intermediate with the bond whole, and a new group other than water on the metal", "molecules": "SiZrH₆O₅ClF₃ + 2 H₂O", "free_energy_at_25_C_kJ_per_mol": {"ωB97M-V": -68.4, "PBE0-D3(BJ)": -50.9, "r²SCAN-D4": -61.0, "LC-ωPBE-D3(BJ)": -63.3, "ωB97M-V in C-PCM": -102.5}, "energy_without_thermal_terms_by_ωB97M-V_kJ_per_mol": -125.7, "centre": "Zr6", "centre's_charge": 1.8, "centre's_neighbours": [{"atoms": "Zr6–O5", "group": "OH(Si), which leaves", "length_ang": 2.267, "bond_order": 0.34, "charge": -0.88, "hydrogen_bonds_accepted": 0}, {"atoms": "Zr6–F7", "group": "F", "length_ang": 1.986, "bond_order": 0.67, "charge": -0.54, "hydrogen_bonds_accepted": 1, "angle_from_the_leaving_atom": 82}, {"atoms": "Zr6–F8", "group": "F", "length_ang": 1.964, "bond_order": 0.71, "charge": -0.55, "hydrogen_bonds_accepted": 0, "angle_from_the_leaving_atom": 87}, {"atoms": "Zr6–F9", "group": "F", "length_ang": 1.958, "bond_order": 0.76, "charge": -0.54, "hydrogen_bonds_accepted": 0, "angle_from_the_leaving_atom": 176}, {"atoms": "Zr6–Cl10", "group": "Cl", "length_ang": 2.526, "bond_order": 0.64, "charge": -0.55, "hydrogen_bonds_accepted": 0, "angle_from_the_leaving_atom": 84}, {"atoms": "Zr6–O11", "group": "OH₂", "length_ang": 2.215, "bond_order": 0.4, "charge": -0.71, "hydrogen_bonds_accepted": 0, "angle_from_the_leaving_atom": 87}]}, {"point": "saddle 3", "what": "Between the two ends of its descents, Zr6–O5 breaks.", "unstable_mode_per_cm": "77i", "that_mode_mostly_changes": ["O5–Zr6"], "free_energy_at_25_C_kJ_per_mol": {"ωB97M-V": -54.1, "PBE0-D3(BJ)": -18.5, "r²SCAN-D4": -39.0, "LC-ωPBE-D3(BJ)": -37.4, "ωB97M-V in C-PCM": -92.0}, "energy_without_thermal_terms_by_ωB97M-V_kJ_per_mol": -125.2, "centre": "Zr6", "centre's_charge": 1.77, "centre's_neighbours": [{"atoms": "Zr6–O5", "group": "OH(Si), which leaves", "length_ang": 2.727, "bond_order": 0.14, "charge": -0.87, "hydrogen_bonds_accepted": 0}, {"atoms": "Zr6–F7", "group": "F", "length_ang": 2.017, "bond_order": 0.6, "charge": -0.56, "hydrogen_bonds_accepted": 1, "angle_from_the_leaving_atom": 71}, {"atoms": "Zr6–F8", "group": "F", "length_ang": 1.974, "bond_order": 0.7, "charge": -0.56, "hydrogen_bonds_accepted": 0, "angle_from_the_leaving_atom": 138}, {"atoms": "Zr6–F9", "group": "F", "length_ang": 1.986, "bond_order": 0.67, "charge": -0.58, "hydrogen_bonds_accepted": 0, "angle_from_the_leaving_atom": 67}, {"atoms": "Zr6–Cl10", "group": "Cl", "length_ang": 2.589, "bond_order": 0.57, "charge": -0.57, "hydrogen_bonds_accepted": 1, "angle_from_the_leaving_atom": 75}, {"atoms": "Zr6–O11", "group": "OH₂", "length_ang": 2.319, "bond_order": 0.32, "charge": -0.69, "hydrogen_bonds_accepted": 0, "angle_from_the_leaving_atom": 64}, {"atoms": "Zr6–O12", "group": "OH₂", "length_ang": 2.343, "bond_order": 0.3, "charge": -0.7, "hydrogen_bonds_accepted": 0, "angle_from_the_leaving_atom": 137}, {"atoms": "Zr6–O13", "group": "OH₂", "length_ang": 2.367, "bond_order": 0.29, "charge": -0.7, "hydrogen_bonds_accepted": 0, "angle_from_the_leaving_atom": 133}]}, {"point": "the products' complex", "molecules": "ZrH₄O₂ClF₃ + SiH₄O₄ + H₂O", "free_energy_at_25_C_kJ_per_mol": {"ωB97M-V": -70.5, "PBE0-D3(BJ)": -53.4, "r²SCAN-D4": -62.1, "LC-ωPBE-D3(BJ)": -64.2, "ωB97M-V in C-PCM": -103.9}, "energy_without_thermal_terms_by_ωB97M-V_kJ_per_mol": -129.2, "centre": "Zr6", "centre's_charge": 1.79, "centre's_neighbours": [{"atoms": "Zr6–O5", "group": "OH(Si), which leaves", "length_ang": 5.434, "bond_order": 0, "charge": -0.93, "hydrogen_bonds_accepted": 0}, {"atoms": "Zr6–F7", "group": "F", "length_ang": 2.005, "bond_order": 0.61, "charge": -0.55, "hydrogen_bonds_accepted": 1}, {"atoms": "Zr6–F8", "group": "F", "length_ang": 1.962, "bond_order": 0.74, "charge": -0.55, "hydrogen_bonds_accepted": 0}, {"atoms": "Zr6–F9", "group": "F", "length_ang": 1.96, "bond_order": 0.74, "charge": -0.54, "hydrogen_bonds_accepted": 0}, {"atoms": "Zr6–Cl10", "group": "Cl", "length_ang": 2.49, "bond_order": 0.72, "charge": -0.54, "hydrogen_bonds_accepted": 0}, {"atoms": "Zr6–O12", "group": "OH₂", "length_ang": 2.223, "bond_order": 0.39, "charge": -0.71, "hydrogen_bonds_accepted": 0}, {"atoms": "Zr6–O13", "group": "OH₂", "length_ang": 2.246, "bond_order": 0.36, "charge": -0.72, "hydrogen_bonds_accepted": 0}]}], "barrier": {"at_25_C_kJ_per_mol": {"ωB97M-V": 39.1, "PBE0-D3(BJ)": 45.0, "r²SCAN-D4": 40.9, "LC-ωPBE-D3(BJ)": 42.5, "ωB97M-V in C-PCM": 37.5}, "range_over_the_methods_kJ_per_mol": 7.5, "that_range_as_percent_of_ωB97M-V's_barrier": 19, "by_ωB97M-V_it_runs": "from the reactants' complex to saddle 1", "its_parts_by_ωB97M-V_kJ_per_mol": {"energy_in_a_vacuum": 46.4, "the_continuum": -16.2, "zero_point_energy": 3.4, "thermal_enthalpy": -3.8, "minus_T_times_entropy": 9.3}, "the_same_rise_by_the_structures'_B3LYP-D4_kJ_per_mol": 49.5}, "rates": [{"celsius": 25, "barrier_by_ωB97M-V_kJ_per_mol": 39.1, "log10_of_the_rate_per_second_with_1_mol_per_L_of_etchant_with_its_parts_together": {"ωB97M-V": 6.0, "PBE0-D3(BJ)": 4.9, "r²SCAN-D4": 5.6, "LC-ωPBE-D3(BJ)": 5.3, "ωB97M-V in C-PCM": 6.2}}, {"celsius": 80, "barrier_by_ωB97M-V_kJ_per_mol": 40.4, "log10_of_the_rate_per_second_with_1_mol_per_L_of_etchant_with_its_parts_together": {"ωB97M-V": 6.9, "PBE0-D3(BJ)": 6.0, "r²SCAN-D4": 6.6, "LC-ωPBE-D3(BJ)": 6.4, "ωB97M-V in C-PCM": 7.1}}], "another_path": {"mechanism": "binding first: the metal takes a new group, beside its waters or in place of one, and the bond breaks afterwards", "points": ["the reactants' complex", {"point": "saddle 4", "what": "Between the two ends of its descents, Zr6–Cl10 forms.", "unstable_mode_per_cm": "59i", "that_mode_mostly_changes": ["Zr6–Cl10"], "free_energy_at_25_C_kJ_per_mol": {"ωB97M-V": -30.6, "PBE0-D3(BJ)": -10.0, "r²SCAN-D4": -24.3, "LC-ωPBE-D3(BJ)": -20.7, "ωB97M-V in C-PCM": -44.2}, "energy_without_thermal_terms_by_ωB97M-V_kJ_per_mol": -101.2, "centre": "Zr6", "centre's_charge": 1.92, "centre's_neighbours": [{"atoms": "Zr6–O5", "group": "OH(Si), which leaves", "length_ang": 2.263, "bond_order": 0.35, "charge": -0.85, "hydrogen_bonds_accepted": 0}, {"atoms": "Zr6–F7", "group": "F", "length_ang": 1.971, "bond_order": 0.7, "charge": -0.54, "hydrogen_bonds_accepted": 1, "angle_from_the_leaving_atom": 77}, {"atoms": "Zr6–F8", "group": "F", "length_ang": 1.956, "bond_order": 0.75, "charge": -0.54, "hydrogen_bonds_accepted": 0, "angle_from_the_leaving_atom": 119}, {"atoms": "Zr6–F9", "group": "F", "length_ang": 1.95, "bond_order": 0.76, "charge": -0.53, "hydrogen_bonds_accepted": 0, "angle_from_the_leaving_atom": 147}, {"atoms": "Zr6–Cl10", "group": "Cl", "length_ang": 3.468, "bond_order": 0.12, "charge": -0.73, "hydrogen_bonds_accepted": 2, "angle_from_the_leaving_atom": 75}, {"atoms": "Zr6–O11", "group": "OH₂", "length_ang": 2.26, "bond_order": 0.36, "charge": -0.7, "hydrogen_bonds_accepted": 0, "angle_from_the_leaving_atom": 81}, {"atoms": "Zr6–O12", "group": "OH₂", "length_ang": 2.261, "bond_order": 0.35, "charge": -0.71, "hydrogen_bonds_accepted": 0, "angle_from_the_leaving_atom": 81}], "other_imaginary_modes_counted_as_real_per_cm": ["7i"]}, "intermediate 2", "saddle 3", "the products' complex"], "barrier_at_25_C_kJ_per_mol": {"ωB97M-V": 40.0, "PBE0-D3(BJ)": 46.1, "r²SCAN-D4": 41.9, "LC-ωPBE-D3(BJ)": 42.4, "ωB97M-V in C-PCM": 53.7}}, "net_reaction": {"about": "That bond's reaction with the neutral reagent, between separate molecules in the continuum with no explicit water, each at 1 mol/L but for water, which is pure. Against eight measured equilibria, ωB97M-V's net reactions are 28 kJ/mol (109%) too favourable for the four in which HF replaces a borate's OH, and 6 (47%) off on average for the rest.", "smiles": "Cl + O[Si](O)(O)[O][Zr]([F])([F])[F] >> O[Si](O)(O)O + [F][Zr]([F])([F])[Cl]", "free_energy_at_25_C_kJ_per_mol": {"ωB97M-V": -9.7, "PBE0-D3(BJ)": -13.6, "r²SCAN-D4": -14.7, "LC-ωPBE-D3(BJ)": -5.7, "CCSD(T)": -10.6, "ωB97M-V in C-PCM": -8.9}, "energy_without_thermal_terms_by_ωB97M-V_kJ_per_mol": -3.4}, "starts_in_the_search": 11206, "series": ["MF₃–OSi(OH)₃, in which what changes is the element M", "ZrF₃–OSi(OH)₃ with each etchant"], "structures_ang": {"the separate cluster": ["O -0.455 2.127 -0.465", "Si -0.181 0.593 -0.975", "O -1.455 -0.042 -1.780", "O 1.003 0.496 -2.099", "O 0.182 -0.232 0.372", "Zr 0.445 -1.350 1.939", "F 2.032 -2.439 1.675", "F 0.681 -0.204 3.490", "F -1.121 -2.474 2.174", "H -0.705 2.794 -1.123", "H -2.318 -0.069 -1.340", "H 1.893 0.799 -1.866"], "the reactants' complex": ["O -1.705 2.060 0.191", "Si -0.361 1.956 1.175", "O -0.635 2.651 2.624", "O 0.873 2.829 0.561", "O -0.062 0.376 1.241", "Zr 0.218 -1.540 0.821", "F -0.990 -1.607 -0.842", "F -1.202 -2.330 1.935", "F 1.693 -2.045 2.037", "Cl 1.355 1.656 -2.339", "O 1.833 -0.854 -0.622", "O 0.749 -3.579 -0.080", "O -1.424 0.632 -1.953", "H -2.111 2.929 0.043", "H -1.314 2.278 3.206", "H 1.147 2.583 -0.351", "H 1.203 -4.279 0.419", "H 1.707 -0.050 -1.194", "H 2.297 -1.515 -1.162", "H -1.296 -0.305 -1.587", "H 0.202 -4.017 -0.753", "H -1.676 1.208 -1.149", "H -0.500 0.962 -2.220"], "saddle 1": ["O -1.345 -1.299 -2.019", "Si -1.600 0.011 -1.078", "O -2.412 -0.381 0.322", "O -2.613 1.031 -1.860", "O -0.221 0.665 -0.583", "Zr 1.563 0.623 0.345", "F 3.324 -0.180 0.783", "F 0.811 1.012 2.206", "F 2.098 2.518 0.431", "Cl 1.668 -1.952 -1.665", "O 0.798 -1.424 1.155", "O -1.576 0.293 2.617", "O 2.425 0.966 -1.758", "H -0.423 -1.651 -1.990", "H -3.316 -0.731 0.287", "H -2.450 1.218 -2.797", "H -0.616 0.607 2.497", "H 1.140 -1.725 2.013", "H -1.950 0.022 1.686", "H 1.035 -2.109 0.495", "H -2.102 1.042 2.954", "H 3.317 1.346 -1.827", "H 2.445 0.098 -2.216"], "intermediate 1": ["O 0.626 0.945 -2.137", "Si -0.794 0.206 -1.749", "O -1.682 1.390 -0.995", "O -1.471 -0.274 -3.154", "O -0.624 -0.956 -0.665", "Zr -0.276 -2.101 0.956", "F -2.021 -3.015 1.066", "F -0.979 -0.580 2.185", "F 0.581 -3.536 -0.122", "Cl 0.618 -3.209 3.065", "O 1.674 1.589 0.380", "O 1.725 -1.021 1.066", "O -0.700 1.789 1.404", "H 1.255 0.488 -2.716", "H -1.963 2.168 -1.503", "H -2.248 -0.854 -3.132", "H -1.198 1.758 0.523", "H 1.507 1.547 -0.590", "H 2.319 -1.175 1.817", "H 1.788 -0.055 0.838", "H -0.834 0.865 1.815", "H 0.279 1.832 1.130", "H 2.417 2.197 0.518"], "saddle 2": ["O -1.167 -2.948 1.178", "Si 0.252 -2.270 0.739", "O 1.376 -2.490 1.909", "O 0.617 -3.075 -0.638", "O 0.112 -0.656 0.463", "Zr 1.611 0.917 0.286", "F 2.420 0.073 1.895", "F 0.358 2.179 1.127", "F 3.073 2.234 0.123", "Cl 2.829 -0.673 -1.283", "O 0.624 1.585 -1.609", "O -1.926 2.324 -1.344", "O -2.145 0.171 0.182", "H -1.506 -2.784 2.070", "H 1.906 -1.703 2.141", "H 1.338 -2.685 -1.162", "H -2.503 2.360 -2.125", "H -0.321 1.904 -1.597", "H 0.781 1.158 -2.466", "H -2.036 3.179 -0.895", "H -1.053 -0.219 0.321", "H -2.510 0.409 1.052", "H -2.129 1.009 -0.370"], "intermediate 2": ["O -1.117 -2.956 1.326", "Si 0.270 -2.308 0.774", "O 1.505 -2.499 1.817", "O 0.498 -3.096 -0.634", "O 0.107 -0.670 0.528", "Zr 1.652 0.974 0.304", "F 2.430 0.084 1.899", "F 0.350 2.161 1.171", "F 3.081 2.301 0.126", "Cl 2.796 -0.665 -1.241", "O 0.580 1.548 -1.547", "O -1.893 2.446 -1.379", "O -2.249 0.107 0.040", "H -1.402 -2.767 2.232", "H 1.997 -1.695 2.075", "H 1.220 -2.771 -1.197", "H -2.388 2.559 -2.207", "H -0.349 1.930 -1.535", "H 0.715 1.119 -2.407", "H -1.983 3.289 -0.903", "H -0.860 -0.334 0.332", "H -2.738 0.272 0.861", "H -2.221 0.972 -0.433"], "saddle 3": ["O -1.824 -0.052 2.370", "Si -1.605 -1.498 1.659", "O -2.751 -1.924 0.576", "O -1.681 -2.695 2.762", "O -0.133 -1.371 0.907", "Zr 0.810 0.658 -0.651", "F -0.223 1.445 0.893", "F 2.498 1.653 -0.892", "F 1.502 -1.124 -1.187", "Cl -1.483 0.041 -1.683", "O 2.080 0.160 1.224", "O 0.088 2.791 -1.300", "O 1.095 0.913 -2.986", "H -1.316 0.680 1.953", "H -2.684 -1.454 -0.276", "H -1.188 -2.600 3.591", "H 2.019 0.839 -3.277", "H 0.197 -2.132 0.402", "H -0.808 3.061 -1.038", "H 0.161 2.981 -2.250", "H 1.662 -0.578 1.705", "H 0.584 0.317 -3.558", "H 2.999 -0.110 1.055"], "the products' complex": ["O -1.811 0.995 1.137", "Si -1.502 1.851 -0.211", "O -1.288 0.719 -1.402", "O -2.755 2.849 -0.523", "O -0.228 2.854 -0.115", "Zr 0.605 -2.465 0.619", "F -0.037 -0.923 1.728", "F 1.931 -2.945 1.984", "F -0.716 -3.816 1.140", "Cl 1.689 -3.863 -1.134", "O 2.082 1.610 0.629", "O 1.777 -0.838 -0.341", "O -0.956 -1.849 -0.874", "H -1.191 0.277 1.395", "H -0.961 0.997 -2.271", "H -3.637 2.471 -0.650", "H -1.820 -2.290 -0.919", "H 0.642 2.464 0.147", "H 1.901 0.088 0.021", "H 2.302 -0.922 -1.151", "H 2.895 2.034 0.307", "H -1.094 -0.889 -1.113", "H 2.171 1.592 1.597"], "saddle 4": ["O 1.054 0.037 -2.774", "Si 1.301 -0.917 -1.492", "O 0.898 -2.480 -1.718", "O 2.887 -0.839 -1.142", "O 0.409 -0.322 -0.198", "Zr -1.803 -0.317 0.277", "F -1.688 -1.494 -1.300", "F -2.538 -1.793 1.329", "F -3.576 0.368 -0.158", "Cl -1.456 1.723 -2.506", "O -0.982 0.019 2.355", "O -1.417 1.905 0.439", "O 1.515 0.940 1.813", "H 0.251 0.626 -2.761", "H -0.056 -2.664 -1.762", "H 3.284 -1.511 -0.568", "H 0.935 0.191 0.494", "H -0.079 0.421 2.414", "H -0.993 -0.749 2.950", "H -0.613 2.215 0.889", "H -1.354 2.213 -0.507", "H 1.713 1.886 1.716", "H 2.308 0.542 2.209"]}, "run_times": ["search by a learned potential (OrbMol-v2) plus a model of solvation, 7 runs (11 to 23 atoms): 111 to 1,266 s each on 16 vCPUs (AMD EPYC, Intel Xeon).", "convergence of saddles, with the descents to their ends, by B3LYP-D4 in C-PCM water, in PySCF, 7 runs (23 atoms): 448 to 1,567 s each on 8 vCPUs (AMD EPYC, Intel Xeon).", "relaxation of the lowest candidates by B3LYP-D4 in C-PCM water, in PySCF, 6 runs (12 to 23 atoms): 162 to 756 s each on 8 vCPUs (AMD EPYC, Intel Xeon).", "vibrations by B3LYP-D4 in C-PCM water, in PySCF, 10 runs (12 to 23 atoms): 112 to 1,389 s each on 16 vCPUs (AMD EPYC, Intel Xeon).", "def2-TZVPD single points in PySCF, in four functionals in SMD water, and in ωB97M-V also in C-PCM and a vacuum, 11 runs (23 atoms): 511 to 777 s each on 8 vCPUs (AMD EPYC, Intel Xeon).", "relaxation of the lowest candidates by B3LYP-D4 in C-PCM water, in PySCF, 4 runs (2 to 11 atoms): 16 to 324 s each on 4 vCPUs (AMD EPYC, Intel Xeon).", "vibrations by B3LYP-D4 in C-PCM water, in PySCF, 4 runs (2 to 11 atoms): 7 to 170 s each on 4 vCPUs (AMD EPYC).", "search by a learned potential (OrbMol-v2) plus a model of solvation, 3 runs (2 to 9 atoms): 9 to 208 s each on 4 vCPUs (AMD EPYC).", "def2-TZVPD single points in PySCF, in four functionals in SMD water, and in ωB97M-V also in C-PCM and a vacuum, 5 runs (2 to 12 atoms): 9 to 399 s each on 4 vCPUs (AMD EPYC, Intel Xeon)."]}